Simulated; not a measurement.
{"material": "amorphous Ge₃₆In₅Se₅₉", "nominal_atomic_percent": {"Ge": 36.0, "In": 5.0, "Se": 59.0}, "how_its_cells_were_made": "A learned potential (a NEP) cooled 6 melts of about 100 atoms (starting temperature 1200 K) at 0.7 K/ps, under 0.3 GPa, and another, PET-MAD, annealed them. VASP, in r²SCAN+rVV10 without spin, then relaxed each glass's atoms and volume at 0 K. The melts were cooled under a load, which was chosen to bring six trial glasses near their measured densities. So fast a quench leaves more disorder than a real glass has, and the composition may really crystallise or unmix.", "cell": "Number 4 of 6. One cell's values scatter about the glass's.", "atoms_in_the_cell": {"Ge": 36, "In": 6, "Se": 59}, "structure": {"method": "A learned potential's quench, last relaxed in r²SCAN+rVV10 by our DFT code.", "cubic_cell_side_angstrom": 14.195, "positions_angstrom": {"Ge": [[3.26, 5.79, 4.41], [10.87, 11.16, 9.22], [13.01, 10.5, 6.62], [1.87, 1.69, 11.8], [1.86, 3.55, 2.44], [7.8, 1.67, 4.09], [5.02, 1.57, 8.77], [11.05, 3.63, 8.62], [12.9, 2.54, 5.99], [3.01, 8.45, 2.2], [6.48, 4.91, 0.16], [1.67, 13.75, 0.47], [10.1, 5.65, 0.98], [0.19, 4.66, 9.96], [8.9, 8.86, 2.7], [9.32, 13.28, 3.67], [10.76, 2.35, 13.11], [12.02, 4.68, 3.23], [1.77, 9.27, 11.37], [13.43, 4.93, 6.53], [8.4, 11.24, 2.43], [3.66, 9.04, 8.59], [10.04, 13.35, 11.98], [5.87, 1.27, 11.2], [5.29, 9.28, 3.1], [5.42, 0.24, 1.82], [0.18, 10.75, 9.85], [6.6, 3.7, 7.13], [8.01, 5.39, 9.94], [3.84, 8.52, 6.16], [10.64, 10.48, 5.51], [5.55, 5.63, 10.88], [8.51, 0.15, 0.81], [5.86, 10.66, 10.9], [0.69, 10.21, 0.37], [1.65, 1.84, 7.95]], "In": [[13.95, 11.43, 3.27], [8.21, 8.13, 12.65], [12.29, 13.42, 0.2], [3.31, 12.78, 10.59], [4.22, 1.81, 4.92], [12.03, 7.69, 9.65]], "Se": [[3.57, 0.41, 7.08], [8.0, 5.55, 7.51], [4.58, 3.92, 8.35], [13.27, 6.15, 11.35], [12.11, 0.26, 11.92], [9.8, 9.68, 7.71], [9.65, 5.08, 3.25], [10.7, 1.27, 1.24], [5.99, 9.05, 9.17], [9.95, 8.05, 0.56], [9.28, 7.41, 10.35], [7.14, 2.16, 1.69], [13.11, 2.73, 9.46], [12.42, 5.11, 0.92], [0.2, 0.75, 6.28], [3.17, 1.33, 2.58], [13.97, 8.84, 8.15], [12.51, 12.41, 8.07], [5.45, 3.64, 12.4], [6.03, 14.05, 4.24], [2.1, 3.8, 5.01], [8.58, 1.0, 12.58], [0.83, 11.17, 5.55], [7.0, 7.54, 3.12], [12.73, 2.48, 3.63], [8.9, 4.64, 13.46], [2.2, 3.95, 11.09], [2.8, 7.47, 10.15], [9.25, 12.78, 9.84], [0.34, 12.04, 13.08], [2.38, 10.89, 1.96], [6.15, 3.66, 4.78], [9.46, 3.44, 10.29], [6.12, 11.08, 1.75], [2.51, 11.13, 8.55], [5.06, 10.3, 5.3], [1.05, 5.56, 7.89], [3.74, 5.27, 2.19], [3.77, 10.67, 12.2], [1.26, 8.2, 13.45], [11.55, 12.53, 4.43], [5.91, 7.07, 13.03], [2.02, 7.94, 4.58], [10.67, 8.45, 4.24], [0.57, 1.68, 13.74], [13.01, 9.66, 1.67], [10.67, 2.2, 6.78], [4.98, 6.45, 5.88], [13.37, 6.18, 4.51], [11.4, 5.79, 7.6], [13.97, 13.81, 2.17], [7.24, 1.51, 7.76], [5.79, 12.78, 9.8], [3.86, 0.54, 12.53], [1.22, 0.18, 10.01], [11.75, 9.94, 11.06], [10.28, 11.84, 13.81], [8.3, 11.43, 5.01], [7.63, 10.65, 12.41]]}}, "density": {"method": "The volume that VASP's r²SCAN+rVV10 gave after the learned potential's quench.", "known_error": "It was about 4% under the measured density in 32 chalcogenide glasses and films.", "g_per_cm3": 4.62}, "thermal_conductivity": {"method": "Calculated by the harmonic theory of Allen and Feldman, in r²SCAN+rVV10 without spin, by our plane-wave PAW DFT code. That relaxed the cell's atoms again at its volume, to 0.003 eV/Å, and found its force constants by perturbation theory, at 300 eV and Γ. They were interpolated to 4×4×4 wavevectors, with the long-ranged forces of the Born charges. A mode's diffusivity sums its couplings to the others by the heat flux, and we gave that sum's delta function a Gaussian's standard deviation of 0.42 meV, which is four spacings of the lower half of the modes. The modes have Bose–Einstein statistics, and the structure is frozen at every temperature. Anharmonicity, the long free paths of sound waves, any electrons' heat and a film's interfaces are left out.", "known_error": "It usually reads low, and it failed its check on changes. For about 35 chalcogenide glasses and films at room temperature, it gave a median of about 0.75 of the measured value, and 0.6 to 1.15 for eight in ten. Most bulk selenides read about 0.7, as did Ge₂Sb₂Te₅, the best-measured film, while one laboratory's films and two Te-rich glasses mostly read high. It followed the changes among bulk Ge–Ga–Se glasses, but among like tellurides it did worse than assuming none. Other temperatures are unchecked, and many such glasses soften or crystallise below 600 K.", "at_300_k_w_per_m_k": 0.169, "along_x_y_and_z_at_300_k_w_per_m_k": [0.171, 0.152, 0.184], "by_temperature_w_per_m_k": {"100 K": 0.148, "150 K": 0.16, "200 K": 0.165, "250 K": 0.167, "300 K": 0.169, "400 K": 0.17, "500 K": 0.171, "600 K": 0.172}}, "dielectric_response": {"method": "Perturbation theory in r²SCAN+rVV10 by our DFT code, on one shifted k-point, with the ions' part from the harmonic modes at Γ. One soft mode can dominate that part in a cell.", "known_error": "These weren't checked against measurements, and defect levels in a quenched cell's gap can inflate them. In 99 chalcogenide cells the electronic constant was a median 6% above that of a method in VASP, and the static one 9%.", "electronic_dielectric_constant": 7.88, "static_dielectric_constant": 15.9, "mean_born_charges_e": {"Ge": 2.22, "In": 3.11, "Se": -1.67}}, "run_times": ["r²SCAN+rVV10 relaxation, perturbation theory with a field and Allen–Feldman sums in our DFT code (101 atoms): 1,031 s on 16 vCPUs (AMD EPYC)."]}